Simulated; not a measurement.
{"formula": "BaP2", "space_group": "P2_1/c", "property": "phonon spectrum", "method": {"name": "harmonic phonons by finite displacements in r²SCAN+rVV10", "program": "The DFT code for the forces and phonopy 4.13 for the interpolation, with our own scripts for the force constants and sums", "known_error": "In our tests of r²SCAN on insulators without moments, the highest optical frequency at Γ, without any longitudinal shift, was typically 1.3% from the measured one (91 crystals) and the entropy at 298 K 1.2% (62), with nine in ten within about 6 and 4%, but one soft polar mode was 30% too low."}, "notes": ["The force constants are from frozen waves at 8 distinct wavevectors, on a superlattice that is at least 12 Å across.", "The LO–TO splitting is from Born charges and ε∞ found by perturbation theory with r²SCAN.", "The sums over the modes are given whether or not the crystal survives to each temperature, and leave out anharmonicity and thermal expansion.", "An instability between the calculated wavevectors could be missed, as could a weak one to a uniform strain.", "The Debye temperature is that of a Debye spectrum with the same mean frequency, and can lie far from the usual one, which rests on the sound waves.", "The dispersion's lines are in the reciprocal axes of the conventional cell, and run from Γ up to the wave that doubles the primitive cell. A point with * is interpolated, which is least sure for the lowest branches, and can make a real mode imaginary. At ζ = 0 the longitudinal modes have their shift for that direction.", "Wavevectors q are in the reciprocal axes of the conventional cell."], "caution": "Some of these results are doubtful; see the notes after them.", "structure": {"cell": {"a": 6.372, "b": 12.17, "c": 7.711, "beta": 126.73}, "sites": [["Ba", "2a", 0, 0, 0], ["Ba", "4e", 0.2731, 0.1611, 0.6666], ["P", "4e", 0.1764, 0.7054, 0.3473], ["P", "4e", 0.32, 0.6263, 0.9686], ["P", "4e", 0.4319, 0.6075, 0.3045]], "relaxed_in": "r²SCAN+rVV10", "starting_structure": "a calculated one from the Materials Project"}, "values": {"has_imaginary_modes": null, "highest_frequency_cm-1": 424, "optical_frequencies_at_gamma_cm-1": [2, 43, 45, 56, 57, 65, 65, 66, 68, 73, 77, 82, 86, 87, 88, 106, 117, 124, 125, 132, 137, 145, 146, 149, 151, 154, 161, 168, 170, 178, 179, 208, 211, 214, 217, 235, 245, 249, 254, 367, 368, 372, 373, 392, 395, 407, 407, 411, 416, 421, 424], "frequencies_at_zone_boundary_cm-1": {"q = (0, 0, 1/2)": [20, 20, 48, 48, 54, 54, 57, 57, 68, 68, 72, 72, 82, 82, 90, 90, 102, 102, 113, 113, 115, 115, 141, 141, 144, 144, 157, 157, 162, 162, 166, 166, 171, 171, 209, 209, 213, 213, 248, 248, 251, 251, 367, 367, 372, 372, 402, 402, 404, 404, 417, 417, 418, 418], "q = (0, 1/2, 1/2)": [22, 22, 55, 55, 59, 59, 61, 61, 65, 65, 73, 73, 82, 82, 94, 94, 94, 94, 108, 108, 118, 118, 141, 141, 144, 144, 157, 157, 162, 162, 167, 167, 171, 171, 211, 211, 212, 212, 249, 249, 249, 249, 367, 367, 371, 371, 402, 402, 403, 403, 418, 418, 418, 418], "q = (0, 1/2, 0)": [27, 27, 31, 31, 42, 42, 55, 55, 63, 63, 72, 72, 79, 79, 82, 82, 85, 85, 107, 107, 127, 127, 137, 137, 149, 149, 156, 156, 160, 160, 169, 169, 179, 179, 210, 210, 216, 216, 240, 240, 252, 252, 368, 368, 372, 372, 394, 394, 408, 408, 414, 414, 423, 423], "q = (1/2, 1/2, 0)": [29, 29, 51, 51, 57, 57, 64, 64, 68, 68, 77, 77, 86, 86, 91, 91, 101, 101, 114, 114, 118, 118, 135, 135, 149, 149, 153, 153, 164, 164, 171, 171, 175, 175, 210, 210, 211, 211, 242, 242, 254, 254, 370, 370, 372, 372, 395, 395, 407, 407, 414, 414, 422, 422], "q = (1/2, 1/2, 1/2)": [29, 29, 48, 48, 53, 53, 57, 57, 66, 66, 67, 67, 81, 81, 94, 94, 95, 95, 110, 110, 116, 116, 145, 145, 147, 147, 152, 152, 158, 158, 162, 162, 168, 168, 213, 213, 217, 217, 247, 247, 248, 248, 369, 369, 371, 371, 400, 400, 403, 403, 418, 418, 419, 419], "q = (1/2, 0, 1/2)": [36, 36, 49, 49, 55, 55, 58, 58, 66, 66, 69, 69, 83, 83, 91, 91, 93, 93, 107, 107, 115, 115, 144, 144, 151, 151, 152, 152, 158, 158, 162, 162, 168, 168, 213, 213, 217, 217, 245, 245, 250, 250, 368, 368, 371, 371, 401, 401, 402, 402, 417, 417, 419, 419], "q = (1/2, 0, 0)": [40, 44, 44, 51, 56, 61, 68, 68, 72, 74, 76, 77, 82, 83, 88, 93, 96, 97, 101, 109, 122, 122, 130, 146, 147, 151, 152, 158, 158, 166, 170, 173, 174, 175, 209, 210, 211, 212, 239, 245, 253, 254, 369, 369, 372, 373, 394, 396, 407, 408, 413, 415, 422, 422]}, "dispersion_cm-1": {"(ζ, 0, 0)": {"ζ = 0": [0, 0, 0, 3, 43, 45, 55, 57, 65, 65, 66, 68, 74, 77, 82, 86, 87, 90, 106, 117, 124, 125, 132, 138, 145, 146, 149, 154, 161, 167, 170, 178, 179, 201, 208, 211, 215, 217, 235, 245, 249, 254, 367, 368, 372, 373, 393, 395, 407, 407, 411, 416, 421, 424], "ζ = 1/4*": [24, 36, 40, 45, 50, 50, 61, 63, 68, 70, 72, 76, 83, 84, 85, 85, 87, 90, 103, 111, 121, 123, 128, 143, 147, 149, 150, 153, 160, 167, 171, 177, 178, 191, 208, 211, 212, 214, 237, 245, 251, 255, 368, 368, 372, 373, 393, 395, 406, 408, 412, 416, 422, 423], "ζ = 1/2": [40, 44, 44, 51, 56, 61, 68, 68, 72, 74, 76, 77, 82, 83, 88, 93, 96, 97, 101, 109, 122, 122, 130, 146, 147, 151, 152, 158, 158, 166, 170, 173, 174, 175, 209, 210, 211, 212, 239, 245, 253, 254, 369, 369, 372, 373, 394, 396, 407, 408, 413, 415, 422, 422]}, "(0, ζ, 0)": {"ζ = 0": [0, 0, 0, 2, 43, 46, 55, 59, 65, 65, 66, 68, 73, 77, 83, 86, 87, 88, 117, 124, 124, 125, 132, 137, 146, 149, 151, 154, 161, 164, 168, 170, 179, 179, 209, 211, 214, 217, 235, 245, 249, 254, 367, 368, 372, 373, 392, 395, 407, 408, 412, 416, 421, 424], "ζ = 1/4*": [14, 16, 25, 28, 37, 45, 52, 61, 62, 65, 68, 73, 73, 77, 83, 84, 86, 87, 112, 113, 126, 128, 134, 138, 147, 150, 152, 155, 160, 163, 169, 169, 179, 179, 209, 210, 215, 217, 237, 244, 250, 253, 367, 368, 372, 372, 393, 394, 407, 408, 412, 415, 421, 424], "ζ = 1/2": [27, 27, 31, 31, 42, 42, 55, 55, 63, 63, 72, 72, 79, 79, 82, 82, 85, 85, 107, 107, 127, 127, 137, 137, 149, 149, 156, 156, 160, 160, 169, 169, 179, 179, 210, 210, 216, 216, 240, 240, 252, 252, 368, 368, 372, 372, 394, 394, 408, 408, 414, 414, 423, 423]}, "(0, 0, ζ)": {"ζ = 0": [0, 0, 0, 7, 43, 45, 55, 57, 65, 65, 66, 68, 74, 77, 82, 86, 87, 92, 106, 122, 124, 125, 132, 139, 145, 146, 149, 154, 161, 168, 170, 178, 179, 181, 208, 211, 215, 217, 235, 245, 249, 254, 367, 368, 372, 373, 392, 395, 407, 407, 411, 416, 421, 424], "ζ = 1/4*": [9, 21, 30, 43, 46, 57, 60, 61, 63, 65, 72, 72, 76, 76, 82, 86, 91, 93, 112, 117, 118, 121, 137, 140, 143, 148, 152, 156, 160, 165, 167, 175, 175, 176, 209, 211, 212, 216, 239, 246, 251, 254, 368, 369, 370, 371, 395, 398, 407, 407, 413, 416, 420, 422], "ζ = 1/2": [20, 20, 48, 48, 54, 54, 57, 57, 68, 68, 72, 72, 82, 82, 90, 90, 102, 102, 113, 113, 115, 115, 141, 141, 144, 144, 157, 157, 162, 162, 166, 166, 171, 171, 209, 209, 213, 213, 248, 248, 251, 251, 367, 367, 372, 372, 402, 402, 404, 404, 417, 417, 418, 418]}}, "density_of_states": {"bin_width_cm-1": 25, "percent_of_modes": [1, 7, 13, 12, 7, 8, 13, 2, 7, 5, 3, 0, 0, 0, 7, 3, 12]}, "mean_frequency_cm-1": 187, "mean_frequency_by_element_cm-1": {"Ba": 80, "P": 241}, "debye_temperature_of_the_mean_frequency_K": 360, "widest_gap_cm-1": 112, "branch_groups": [{"branches": 34, "range_cm-1": [0, 200], "kinetic_energy_percent": {"Ba": 52, "P": 48}}, {"branches": 4, "range_cm-1": [208, 217], "kinetic_energy_percent": {"P": 97}}, {"branches": 4, "range_cm-1": [235, 255], "kinetic_energy_percent": {"P": 98}}, {"branches": 4, "range_cm-1": [367, 374], "kinetic_energy_percent": {"P": 100}}, {"branches": 8, "range_cm-1": [392, 424], "kinetic_energy_percent": {"P": 100}}], "zero_point_energy_meV_per_atom": 34.9, "vibrational_free_energy_meV_per_atom": {"50 K": 34, "100 K": 29, "200 K": 8, "298 K": -23, "600 K": -161, "1000 K": -403}, "vibrational_entropy_J_per_K_mol_atoms": {"50 K": 5.5, "100 K": 13.6, "200 K": 26.1, "298 K": 34.9, "600 K": 51.4, "1000 K": 64.0}, "isochoric_heat_capacity_J_per_K_mol_atoms": {"50 K": 8.5, "100 K": 15.1, "200 K": 20.8, "298 K": 22.8, "600 K": 24.4, "1000 K": 24.7}, "isochoric_specific_heat_at_298_K_J_per_g_K": 0.343, "mean_on_site_force_constant_N_per_m": {"Ba": 63, "P": 132}, "rms_displacement_along_one_axis_at_298_K_Å": null, "rms_displacement_along_one_axis_at_0_K_Å": null, "rms_displacement_by_axis_at_298_K_Å": null}, "ground_state": {"method": "r²SCAN+rVV10", "program": "dft", "energy_above_hull_meV_per_atom": 0, "magnetic_order": "none"}, "notes_on_the_results": {"notes": ["The mode of 2 cm⁻¹ at Γ is within the calculation's noise of zero, and so might be imaginary.", "The optical frequencies at Γ are without the shift of the longitudinal modes, which takes none above the highest.", "The zone's boundary is listed only where a wave doubles the cell. The softest mode there has 62% of its kinetic energy on Ba and 38% on P. Ba moves furthest.", "A mode at Γ or on the zone's boundary is too soft, beside the calculation's noise, to be sure of its frequency or that it's real, so the displacements are unsettled and may be far off, and the sums at 50 to 200 K are less sure than the rest.", "The remaining notes are on the crystal's structure and ground state.", "At its size, the gap in r²SCAN+rVV10 is typically 20 to 40% too narrow, by our tests, and can be under half the real one."]}, "run_times": {"this_property": ["r²SCAN+rVV10 single point, 132 runs: from 16 s (18 atoms, 128 k-points) to 74 s (36 atoms, 64 k-points) on 16 vCPUs (AMD EPYC), summing to 1.7 h.", "r²SCAN DFPT permittivity and Born charges with their ground state (18 atoms, 84 k-points, further k-points of its own for the field's response): 1.8 min on 16 vCPUs (AMD EPYC).", "phonopy, phonon spectrum and thermal properties from given force constants (18 atoms): 5 s on 4 vCPUs (AMD EPYC).", "phonopy, phonon density of states from given force constants (18 atoms): 2 s on 4 vCPUs (AMD EPYC).", "phonopy, phonon dispersion from given force constants (18 atoms): 2 s on 4 vCPUs (AMD EPYC).", "Together these used 27 vCPU-hours."]}}